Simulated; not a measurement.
{"formula": "Ni(H3PO4)2(H2PO4)2", "space_group": "P-1", "property": "Bader charges", "method": {"name": "r²SCAN+U+rVV10 (U = 2.4 eV on Ni), with Bader's analysis of the density", "program": "our DFT code", "known_error": "In our tests on over 100 crystals, our DFT code's and VASP's mean charges of an element differed by 0.01 e in the median, and by about 0.3 e at most, in perchlorates, where our DFT code's match a calculation with all the electrons."}, "notes": ["Sites are numbered by element in the order of the structure's list, and are given only where an element's atoms differ by 0.05 e or more.", "A Bader charge is not an oxidation state: in a salt it's usually smaller, and in an alloy it also counts how the atoms share the space.", "Our own script averages the atoms' charges, and gives any maximum of the density on a bond between two like atoms of a non-metal or metalloid to those atoms.", "The remaining notes are on the crystal's structure and ground state.", "In our tests on oxides of divalent Mn or Ni, the gap in r²SCAN with a U was mostly too narrow, by up to 1.8 eV.", "r²SCAN+U+rVV10 can choose the wrong magnetic order, or give one to a crystal that really has none."], "caution": "The crystal's structure or ground state is in some doubt; see the notes after the results.", "values": {"mean_charges_e": {"Ni": 1.46, "H": 0.67, "P": 3.89, "O": -1.48}, "charges_of_unlike_sites_e": {"O1": -1.48, "O2": -1.44, "O3": -1.52, "O4": -1.5, "O5": -1.47, "O6": -1.52, "O7": -1.45, "O8": -1.48}, "mean_basin_volumes_Å3": {"Ni": 8.8, "H": 1.4, "P": 2.8, "O": 15.8}}, "structure": {"cell": {"a": 5.201, "b": 7.097, "c": 7.968, "alpha": 100.37, "beta": 97.33, "gamma": 92.69}, "sites": [["Ni", "1a", 0, 0, 0], ["H", "2i", 0.011, 0.6338, 0.7633], ["H", "2i", 0.2265, 0.1325, 0.5741], ["H", "2i", 0.3505, 0.3187, 0.9621], ["H", "2i", 0.3645, 0.9107, 0.2643], ["H", "2i", 0.4023, 0.423, 0.3568], ["P", "2i", 0.0498, 0.3241, 0.752], ["P", "2i", 0.4316, 0.8281, 0.7712], ["O", "2i", 0.0991, 0.4971, 0.2718], ["O", "2i", 0.1034, 0.2326, 0.5667], ["O", "2i", 0.1056, 0.8158, 0.1715], ["O", "2i", 0.1579, 0.8191, 0.8177], ["O", "2i", 0.3116, 0.3952, 0.8681], ["O", "2i", 0.3499, 0.1636, 0.0818], ["O", "2i", 0.442, 0.6483, 0.6263], ["O", "2i", 0.4662, 0.0096, 0.6862]], "relaxed_in": "r²SCAN+U+rVV10 (U = 2.4 eV on Ni)", "starting_structure": "a guess, made by putting other elements into another crystal's structure, and relaxing or resizing it with learned potentials"}, "ground_state": {"method": "r²SCAN+U+rVV10", "program": "our DFT code", "energy_above_hull_meV_per_atom": 0, "magnetic_order": "ferromagnetic", "kind_of_order_is_decided_in_this_method": false}, "notes_on_the_results": {"notes": ["The remaining notes are on the crystal's structure and ground state.", "The magnetic order is undecided, since the lowest states are too close to rank with confidence."]}, "run_times": {"this_property": ["Our DFT code, r²SCAN+U+rVV10 single point with Bader charges (31 atoms, 160 k-points, spin-polarised): 2.4 min on 16 vCPUs (Intel Xeon)."]}}